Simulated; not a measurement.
{"formula": "La4GePS2", "space_group": "P2/m", "property": "Bader charges", "method": {"name": "r²SCAN+rVV10, with Bader's analysis of the density", "program": "our DFT code", "known_error": "In our tests on over 100 crystals, our DFT code's and VASP's mean charges of an element differed by 0.01 e in the median, and by about 0.3 e at most, in perchlorates, where our DFT code's match a calculation with all the electrons."}, "notes": ["A Bader charge is not an oxidation state: in a salt it's usually smaller, and in an alloy it also counts how the atoms share the space.", "Our own script averages the atoms' charges, and gives any maximum of the density on a bond between two like atoms of a non-metal or metalloid to those atoms.", "Electrons between the atoms, as in an electride, count as an atom's unless the density has a maximum there."], "structure": {"cell": {"a": 7.354, "b": 4.273, "c": 7.394, "beta": 109.65}, "sites": [["La", "2m", 0.2452, 0, 0.747], ["La", "2n", 0.2484, 0.5, 0.2512], ["Ge", "1a", 0, 0, 0], ["P", "1f", 0, 0.5, 0.5], ["S", "1e", 0.5, 0.5, 0], ["S", "1g", 0.5, 0, 0.5]], "relaxed_in": "r²SCAN+rVV10", "starting_structure": "a calculated one from the Alexandria database"}, "values": {"mean_charges_e": {"La": 1.64, "Ge": -1.83, "P": -1.8, "S": -1.46}, "mean_basin_volumes_Å3": {"La": 22.9, "Ge": 34.6, "P": 32.4, "S": 30.0}}, "ground_state": {"method": "r²SCAN+rVV10", "program": "our DFT code", "energy_above_hull_meV_per_atom": 12, "magnetic_order": "none"}, "run_times": {"this_property": ["Our DFT code, r²SCAN+rVV10 single point with Bader charges (8 atoms, 384 k-points): 9 s on 16 vCPUs (AMD EPYC)."]}}